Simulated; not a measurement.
{"formula": "Y3RuAg", "space_group": "C2/m", "property": "relaxed structure and formation energy", "method": {"name": "r²SCAN", "program": "dft", "known_error": "On alloys and other crystals with few anions or none in our tests, it missed measured formation enthalpies by 0.05 eV per atom and volumes by 1.5% on average. Its competing phases and elements may have used any of our builds. Put on one zero, their energies agreed within 0.13 meV per atom in nine of ten, but about one magnetic run in fifty ended in another state."}, "notes": ["A learned potential took the relaxation's first steps, and DFT finished it. No distortion of lower symmetry was looked for, except any that an order of spins or orbitals brings, so the crystal may be unstable against one.", "The hull is built from a list of measured and predicted phases of these elements, in the same method. Most of those were relaxed by a learned potential and then loosely by DFT, which in a few left the potential's cell as it was.", "In our tests the cohesive energies of 22 transition metals missed by 0.4 eV per atom on average, and a compound carries its elements' errors in proportion.", "The states at the Fermi level are averaged over about 0.1 eV.", "A label such as Y1 counts that element's sites, in the structure's order.", "The formation energy is relative to hcp Y (ferromagnetic in r²SCAN, unlike the real metal; the moments lower that metal by about 40 meV per Y atom), hcp Ru and fcc Ag.", "Our list of phases has no other structure of this formula, so none was compared."], "values": {"formation_energy_eV_per_atom": -0.314, "energy_above_hull_meV_per_atom": 28, "cohesive_energy_eV_per_atom": 4.62, "band_gap_eV": 0.0, "states_at_fermi_level_per_eV_per_atom": 0.6, "unenhanced_sommerfeld_coefficient_mJ_per_K2_per_mol_of_atoms": 1.41, "density_g_per_cm3": 6.43, "volume_Å3_per_atom": 24.57, "magnetic_order": "none", "dimensions_of_bonding": 3, "is_polar": false, "nearest_neighbours_Å": {"Ag–Ag": 2.7, "Y–Ru": 2.77}, "neighbours": {"Y1": "4 Ru (2 at 2.96 and 2 at 3.24 Å), 2 Ag at 3.24 Å and 8 Y at 3.41 to 3.70 Å", "Y2": "2 Ru at 2.77 Å (71° apart), 3 Ag (1 at 3.13, 1 at 3.19 and 1 at 3.46 Å) and 7 Y at 3.38 to 3.70 Å", "Ru": "8 Y (4 at 2.77, 2 at 2.96 and 2 at 3.24 Å) and 2 Ru at 3.22 Å", "Ag": "1 Ag at 2.70 Å and 8 Y at 3.13 to 3.46 Å"}, "lowest_mixture_of_other_formulas": [{"formula": "Y5Ru2", "space_group": "C2/c", "share_of_atoms": 0.467, "formation_energy_eV_per_atom": -0.323, "structure_is_from": "the Materials Project"}, {"formula": "YAg", "space_group": "Pm-3m", "share_of_atoms": 0.267, "formation_energy_eV_per_atom": -0.323, "structure_is_from": "the Materials Project"}, {"formula": "Y2RuAg", "space_group": "P4/mmm", "share_of_atoms": 0.267, "formation_energy_eV_per_atom": -0.395, "structure_is_from": "OQMD"}], "energy_above_that_mixture_meV_per_atom": 28}, "structure": {"cell": {"a": 6.436, "b": 15.353, "c": 5.657, "beta": 118.48}, "sites": [["Y", "4g", 0, 0.1918, 0], ["Y", "8j", 0.1927, 0.39, 0.3652], ["Ru", "4h", 0, 0.2496, 0.5], ["Ag", "4i", 0.2306, 0, 0.0651]], "relaxed_in": "r²SCAN", "before_relaxation": {"source": "a calculated one from the Alexandria database", "space_group": "C2/m", "cell": {"a": 6.454, "b": 15.526, "c": 5.639, "beta": 118.15}, "sites": [["Y", "4g", 0, 0.1925, 0], ["Y", "8j", 0.1922, 0.3898, 0.3609], ["Ru", "4h", 0, 0.25, 0.5], ["Ag", "4i", 0.2344, 0, 0.0778]]}}, "notes_on_the_results": {"notes": ["No lower state came from starting with parallel or opposed spins. The first, coarse run had moments, which died in the relaxation."]}, "run_times": {"relaxation_and_ground_state": ["The learned potential PET-MAD, first guess at the structure, which DFT may not use (10 atoms): 14 s on 4 vCPUs (Intel Xeon).", "r²SCAN single point, 2 runs (10 atoms): 14 s (40 k-points, spin-polarised) and 16 s (160 k-points, light settings) on 4 vCPUs (AMD EPYC).", "r²SCAN single point, 10 runs: from 10 s (10 atoms, 160 k-points, spin-polarised, light settings) to 30 s (20 atoms, 80 k-points, spin-polarised, light settings) on 16 vCPUs (AMD EPYC), summing to 2.8 min.", "r²SCAN relaxation, 2 runs (10 atoms, 168 k-points, spin-polarised, 6 steps): 32 to 40 s each on 16 vCPUs (AMD EPYC).", "r²SCAN single point with band energies (10 atoms, 192 k-points, bands at 304 k-points): 16 s on 16 vCPUs (AMD EPYC).", "Together these used 71 vCPU-minutes."]}}